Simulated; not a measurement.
{"formula": "W18O49", "space_group": "P2/m", "property": "relaxed structure and ground state", "method": {"name": "BLYP", "program": "dft", "in_general": "The crystal is relaxed with density functional theory in a plane-wave PAW code, using BLYP, a GGA functional, with spin. DFT starts from a learned potential's guess (PET-MAD or PET-OMat) where that lies near the starting structure, and from the starting structure too where the guess goes far. A few collinear magnetic orders are tried wherever a moment survives, and the relaxation keeps the starting symmetry unless such an order lowers it. All this is at 0 K, for perfectly ordered crystals, without zero-point energy, spin–orbit coupling, a Hubbard U or long-range dispersion forces.", "caveats": ["This is the oxide that is also written WO₂.₇₂."]}, "values": {"volume_Å3_per_atom": 13.81, "density_g_per_cm3": 7.34, "formation_energy_eV_per_atom": -2.323, "band_gap_eV": 0.0, "magnetic_order": "none"}, "structure": {"cell": {"a": 14.298, "b": 3.839, "c": 18.017, "beta": 110.62}, "sites": [["W", "2m", 0.0236, 0, 0.7756], ["W", "2m", 0.071, 0, 0.5728], ["W", "2m", 0.1236, 0, 0.0864], ["W", "2m", 0.2013, 0, 0.4129], ["W", "2m", 0.2461, 0, 0.7561], ["W", "2m", 0.2841, 0, 0.9534], ["W", "2m", 0.3525, 0, 0.2777], ["W", "2m", 0.368, 0, 0.6268], ["W", "2m", 0.4942, 0, 0.8579], ["O", "1a", 0, 0, 0], ["O", "2m", 0.0364, 0, 0.1503], ["O", "2m", 0.0836, 0, 0.4635], ["O", "2m", 0.0917, 0, 0.3128], ["O", "2m", 0.0979, 0, 0.6943], ["O", "2m", 0.1747, 0, 0.8413], ["O", "2m", 0.2058, 0, 0.0155], ["O", "2m", 0.2353, 0, 0.1874], ["O", "2m", 0.2247, 0, 0.6364], ["O", "2m", 0.2903, 0, 0.3569], ["O", "2m", 0.3044, 0, 0.5172], ["O", "2m", 0.3548, 0, 0.8688], ["O", "2m", 0.3819, 0, 0.7445], ["O", "2m", 0.4192, 0, 0.1947], ["O", "2m", 0.4111, 0, 0.0366], ["O", "2m", 0.4964, 0, 0.353], ["O", "2n", 0.0311, 0.5, 0.7768], ["O", "2n", 0.0731, 0.5, 0.5759], ["O", "2n", 0.1271, 0.5, 0.0867], ["O", "2n", 0.1975, 0.5, 0.4162], ["O", "2n", 0.246, 0.5, 0.7572], ["O", "2n", 0.2844, 0.5, 0.9493], ["O", "2n", 0.3578, 0.5, 0.2806], ["O", "2n", 0.3645, 0.5, 0.629], ["O", "2n", 0.4874, 0.5, 0.8603]], "relaxed_in": "BLYP", "starting_structure": "a calculated one from the Materials Project", "before_relaxation": {"space_group": "P2/m", "cell": {"a": 14.199, "b": 3.859, "c": 18.287, "beta": 109.71}, "sites": [["W", "2m", 0.0254, 0, 0.7766], ["W", "2m", 0.083, 0, 0.5834], ["W", "2m", 0.1252, 0, 0.0849], ["W", "2m", 0.1921, 0, 0.4176], ["W", "2m", 0.2537, 0, 0.7605], ["W", "2m", 0.2865, 0, 0.9506], ["W", "2m", 0.3449, 0, 0.2797], ["W", "2m", 0.3725, 0, 0.6277], ["W", "2m", 0.4998, 0, 0.8568], ["O", "1a", 0, 0, 0], ["O", "2m", 0.0289, 0, 0.146], ["O", "2m", 0.0738, 0, 0.4687], ["O", "2m", 0.0862, 0, 0.312], ["O", "2m", 0.105, 0, 0.6998], ["O", "2m", 0.1756, 0, 0.8413], ["O", "2m", 0.2067, 0, 0.0231], ["O", "2m", 0.2267, 0, 0.1898], ["O", "2m", 0.2336, 0, 0.6398], ["O", "2m", 0.2896, 0, 0.3589], ["O", "2m", 0.3081, 0, 0.5215], ["O", "2m", 0.3619, 0, 0.8711], ["O", "2m", 0.3891, 0, 0.7455], ["O", "2m", 0.4115, 0, 0.1961], ["O", "2m", 0.4145, 0, 0.0414], ["O", "2m", 0.4882, 0, 0.3512], ["O", "2n", 0.0338, 0.5, 0.7772], ["O", "2n", 0.0812, 0.5, 0.5835], ["O", "2n", 0.1251, 0.5, 0.0878], ["O", "2n", 0.1899, 0.5, 0.4208], ["O", "2n", 0.2527, 0.5, 0.7606], ["O", "2n", 0.2853, 0.5, 0.9495], ["O", "2n", 0.3498, 0.5, 0.2793], ["O", "2n", 0.3721, 0.5, 0.6322], ["O", "2n", 0.4906, 0.5, 0.8563]]}}, "measured": ["Measured at an unlisted temperature: a = 14.028 Å, b = 3.783 Å, c = 17.704 Å and β = 110.59° (Lamire et al., Revue de Chimie Minerale 24, 369, 1987; COD 1001678). The relaxed volume is 5.2% larger. In the measured cell, the relaxed fractional coordinates put every atom within 0.06 Å of its measured place."], "notes_on_the_results": {"notes": ["Relaxed W₁₈O₄₉: space group P2/m, 67 atoms in the primitive cell, 13.81 Å³ per atom, 7.34 g/cm³", "Neighbours: W1, W3, W6, W7, W8 and W9 have 6 O at 1.80 to 2.12 Å [WO₆ octahedron, uneven bonds, angles 70 to 107°]. W2 has 6 O at 1.92 to 2.09 Å and 1 W at 2.69 Å [WO₆ octahedron, angles 70 to 98°]. W4 has 6 O (5 at 1.88 to 1.94 and 1 at 2.18 Å) [WO₆ octahedron, uneven bonds, angles 84 to 95°]. W5 has 7 O at 1.92 to 2.12 Å [WO₇ pentagonal bipyramid]. O1, O2, O4, O7, O8, O10, O11, O15, O17, O18, O19, O20, O21, O22, O23, O24 and O25 have 2 W at 1.82 to 2.02 Å (158 to 180° apart). O3, O6, O9 and O12 have 3 W at 2.04 to 2.18 Å. O5 and O13 have 3 W at 2.02 to 2.11 Å. O14 has 2 W at 1.80 and 2.04 Å (166° apart). O16 has 2 W at 1.84 and 2.03 Å (152° apart).", "DFT ends in this structure both from the starting structure and from a learned potential's guess.", "Formation energy: −2.323 eV per atom, from bcc W (space group Im-3m) and O₂ molecules.", "Magnetism: no moments. No lower state came from starting with parallel or opposed spins.", "Band gap (BLYP): none, so it is a metal. Its Fermi level lies about 0.9 eV above a gap of about 0.8 eV, with 10 electrons between them for every 67 atoms. The density of states at the Fermi level, averaged over about 0.1 eV, is 0.21 per eV per atom."]}, "run_times": {"this_calculation": ["The learned potential PET-MAD, first guess at the structure, which DFT may not use (67 atoms): 29 s on 4 vCPUs (Intel Xeon).", "BLYP single point, 25 runs: from 11 s (67 atoms, 24 k-points, light settings) to 2.2 min (134 atoms, 12 k-points, spin-polarised, light settings) on 16 vCPUs, summing to 16 min.", "BLYP relaxation, 2 runs (67 atoms, 8 steps): 29 s (21 k-points) and 58 s (54 k-points) on 16 vCPUs (AMD EPYC).", "BLYP single point with band energies (67 atoms, 60 k-points, bands at 90 k-points): 81 s on 16 vCPUs (AMD EPYC).", "Together these used 4.9 vCPU-hours."]}}